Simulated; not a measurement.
{"formula": "Sc6CuZn3", "space_group": "P2_1/m", "property": "orbital make-up of the electronic states", "method": {"name": "r²SCAN, with Löwdin's projections of the states", "program": "our DFT code", "known_error": "In our tests on 61 crystals, our DFT code and VASP agreed within 0.05 eV on a centre and 1 point on a share nine times in ten, but another choice of orbitals often changes a share by 10 to 60% of itself, and typically moves a centre by 0.1 eV, or by 0.3 for an early metal's d and 0.7 for a metal's p."}, "notes": ["Our DFT code projects the states on free atoms' orbitals, made orthogonal by Löwdin's method, and our own script averages over energy, so counts and shares are approximate.", "A shell's centre is the mean energy of the middle 80% of its filled states, over all its element's atoms, and its marks are the means around their 10% and 90% points. Its count includes its share of the bonds, so a formally empty shell has one too.", "In our tests against measurement (in arXiv:1505.05245 and arXiv:2007.11150), r²SCAN put the d states of Zn and Cd 1.6 to 3.2 eV too high.", "Energies are from the Fermi level, and states are counted down to −12 eV, or −17 for Sc 3d and Zn 3d. A shell may have gaps between its marks, so its centre is a mean and needn't be a level. Weight in a distant band can pull a mark far out, and the centre too.", "Densities of states are of both spins, and are converged to about 5%, except beside narrow peaks and in dips. Those at the Fermi level are averaged over about 0.1 eV, so beside a steep edge they take in its tail.", "The rest of the states lies in shells that aren't named, such as most elements' outer s, or in no orbital, as between the atoms. Most metals' empty p shells aren't projected on, so their neighbours' counts and shares take in part of that weight.", "The d shell of Sc is wide enough to take in part of the neighbours' states, so its weight in the filled states and at the Fermi level can be too high."], "values": {"filled_shells": {"Sc 3d": {"electrons_per_atom": 2.0, "centre_eV": -1.37, "lower_mark_eV": -4.0, "upper_mark_eV": -0.2}, "Cu 3d": {"electrons_per_atom": 9.6, "centre_eV": -3.43, "lower_mark_eV": -3.6, "upper_mark_eV": -3.1}, "Zn 3d": {"electrons_per_atom": 9.9, "centre_eV": -7.19, "lower_mark_eV": -7.5, "upper_mark_eV": -7.0}}, "states_at_the_fermi_level_per_eV_per_atom": 0.77, "mean_states_per_eV_per_atom_in_ranges_from_the_fermi_level": {"−1.5 to 0 eV": 0.78, "−0.3 to 0 eV": 0.68, "0 to 0.3 eV": 0.66, "0 to 1.5 eV": 0.98}, "shares_at_the_fermi_level_percent": {"Sc 3d": 79, "Cu 3d": 1, "Zn 3d": 1, "the rest": 19}, "states_at_the_fermi_level_per_eV_per_atom_of_its_element": {"Sc 3d": 1.02, "Cu 3d": 0.072, "Zn 3d": 0.023}}, "structure": {"cell": {"a": 8.334, "b": 4.7, "c": 10.506, "beta": 109.69}, "sites": [["Sc", "2e", 0.0205, 0.25, 0.4051], ["Sc", "2e", 0.2516, 0.25, 0.006], ["Sc", "2e", 0.3764, 0.25, 0.3434], ["Sc", "2e", 0.3777, 0.25, 0.6315], ["Sc", "2e", 0.6413, 0.25, 0.1631], ["Sc", "2e", 0.8401, 0.25, 0.8262], ["Cu", "2e", 0.5592, 0.25, 0.8843], ["Zn", "2e", 0.1077, 0.25, 0.7246], ["Zn", "2e", 0.7335, 0.25, 0.5295], ["Zn", "2e", 0.9694, 0.25, 0.1251]], "relaxed_in": "r²SCAN", "starting_structure": "a calculated one from the Alexandria database"}, "ground_state": {"method": "r²SCAN", "program": "our DFT code", "energy_above_hull_meV_per_atom": 55, "magnetic_order": "none"}, "notes_on_the_results": {"notes": ["Within 1.5 eV of the Fermi level the density of states, per eV and atom and averaged over about 0.1 eV, is highest (1.38) at +0.50 eV. Within 1.5 eV of the Fermi level it is lowest (0.54) at +0.15 eV."]}, "run_times": {"this_property": ["Our DFT code, r²SCAN single point with density of states (20 atoms, 160 k-points, 882-point k-mesh for the density of states): 2.7 min on 16 vCPUs (Intel Xeon)."]}}